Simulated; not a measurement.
{"formula": "BiNb6Te8", "space_group": "P-3", "property": "Bader charges", "method": {"name": "r²SCAN, with Bader's analysis of the density", "program": "our DFT code", "known_error": "In our tests on over 100 crystals, our DFT code's and VASP's mean charges of an element differed by 0.01 e in the median, and by about 0.3 e at most, in perchlorates, where our DFT code's match a calculation with all the electrons."}, "notes": ["Sites are numbered by element in the order of the structure's list, and are given only where an element's atoms differ by 0.05 e or more.", "A Bader charge is not an oxidation state: in a salt it's usually smaller, and in an alloy it also counts how the atoms share the space.", "Our own script averages the atoms' charges, and gives any maximum of the density on a bond between two like atoms of a non-metal or metalloid to those atoms.", "Electrons between the atoms, as in an electride, count as an atom's unless the density has a maximum there.", "The values leave out spin–orbit coupling."], "caution": "The crystal's structure or ground state is in some doubt; see the notes after the results.", "structure": {"cell": {"a": 10.79, "c": 3.647}, "sites": [["Bi", "1a", 0, 0, 0], ["Nb", "6g", 0.1005, 0.487, 0.2495], ["Te", "2d", "1/3", "2/3", 0.7497], ["Te", "6g", 0.0635, 0.7283, 0.249]], "relaxed_in": "r²SCAN", "starting_structure": "a calculated one from the Materials Project"}, "values": {"mean_charges_e": {"Bi": 0.3, "Nb": 0.96, "Te": -0.76}, "charges_of_unlike_sites_e": {"Te1": -0.94, "Te2": -0.7}, "mean_basin_volumes_Å3": {"Bi": 33.7, "Nb": 16.2, "Te": 29.6}}, "ground_state": {"method": "r²SCAN", "program": "our DFT code", "energy_above_hull_meV_per_atom": 80, "magnetic_order": "antiferromagnetic"}, "notes_on_the_results": {"notes": ["The remaining notes are on the crystal's structure and ground state.", "DFT often gives a metal weak moments that the real one lacks, so this one's may not be real.", "Spin–orbit coupling takes the ground state's density of states at the Fermi level from 0.43 to 0.67 per eV per atom. So large a change may come from a sharp peak, and is then unreliable.", "The moments vanish in a run with spin–orbit coupling, so the magnetic order that is given may exist only without it."]}, "run_times": {"this_property": ["Our DFT code, r²SCAN single point with Bader charges (30 atoms, 175 k-points, spin-polarised): 4.7 min on 16 vCPUs (Intel Xeon)."]}}